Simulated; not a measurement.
{"formula": "KTlCr2O8", "space_group": "P-3", "property": "orbital make-up of the electronic states", "method": {"name": "r²SCAN, with Löwdin's projections of the states", "program": "our DFT code", "known_error": "In our tests on 61 crystals, our DFT code and VASP agreed within 0.05 eV on a centre and 1 point on a share nine times in ten, but another choice of orbitals often changes a share by 10 to 60% of itself, and typically moves a centre by 0.1 eV, or by 0.3 for an early metal's d and 0.7 for a metal's p."}, "notes": ["Our DFT code projects the states on free atoms' orbitals, made orthogonal by Löwdin's method, and our own script averages over energy, so counts and shares are approximate.", "A shell's centre is the mean energy of the middle 80% of its filled states, over all its element's atoms, and its marks are the means around their 10% and 90% points. Its count includes its share of the bonds, so a formally empty shell has one too.", "What a shell has below the lowest energy that is counted, as in the 2s bands of N, O and F, is left out, so its count can be short.", "Energies are from the valence-band top, and states are counted down to −12 eV, or −17 for K 3p and Tl 6s. A shell may have gaps between its marks, so its centre is a mean and needn't be a level. Weight in a distant band can pull a mark far out, and the centre too.", "The shares of the highest filled and the lowest empty state are means over any states that are degenerate with them. Those within 0.3 eV can differ, since a flatter band nearby can outweigh that state.", "The rest of the states lies in shells that aren't named, such as most elements' outer s, or in no orbital, as between the atoms. Most metals' empty p shells aren't projected on, so their neighbours' counts and shares take in part of that weight.", "These states are calculated without spin–orbit coupling, which would split Tl 6p.", "The remaining notes are on the crystal's structure and ground state.", "The gap in r²SCAN is typically 20 to 30% too narrow, by our tests."], "structure": {"cell": {"a": 5.272, "c": 7.772}, "sites": [["K", "1a", 0, 0, 0], ["Tl", "1b", 0, 0, 0.5], ["Cr", "2d", "1/3", "2/3", 0.2522], ["O", "2d", "1/3", "2/3", 0.047], ["O", "6g", 0.0567, 0.3504, 0.3192]], "relaxed_in": "r²SCAN", "starting_structure": "a calculated one from the Alexandria database"}, "values": {"filled_shells": {"K 3p": {"electrons_per_atom": 6.0, "centre_eV": -10.8, "lower_mark_eV": -10.8, "upper_mark_eV": -10.8}, "Tl 6s": {"electrons_per_atom": 0.7, "centre_eV": -5.58, "lower_mark_eV": -5.8, "upper_mark_eV": -2.8}, "Tl 6p": {"electrons_per_atom": 0.6, "centre_eV": -3.53, "lower_mark_eV": -4.3, "upper_mark_eV": -1.3}, "Cr 3d": {"electrons_per_atom": 3.9, "centre_eV": -3.36, "lower_mark_eV": -4.3, "upper_mark_eV": -2.5}, "O 2p": {"electrons_per_atom": 4.7, "centre_eV": -1.84, "lower_mark_eV": -4.1, "upper_mark_eV": -0.2}}, "shares_within_0.3_eV_of_the_valence_band_top_percent": {"O 2p": 97, "Cr 3d": 1, "the rest": 2}, "shares_within_0.3_eV_of_the_conduction_band_bottom_percent": {"Cr 3d": 43, "O 2p": 28, "Tl 6s": 20, "Tl 6p": 1, "the rest": 8}, "shares_of_the_highest_filled_state_percent": {"O 2p": 98, "the rest": 2}, "shares_of_the_lowest_empty_state_percent": {"Cr 3d": 45, "O 2p": 26, "Tl 6s": 20, "Tl 6p": 2, "the rest": 7}}, "ground_state": {"method": "r²SCAN", "program": "our DFT code", "energy_above_hull_meV_per_atom": 10, "magnetic_order": "none"}, "notes_on_the_results": {"notes": ["The highest energy at which K 3p holds most of the states is −10.72 eV, and the next band begins 1.10 eV above that."]}, "run_times": {"this_property": ["Our DFT code, r²SCAN single point with density of states (12 atoms, 144 k-points, 1,008-point k-mesh for the density of states): 30 s on 16 vCPUs (Intel Xeon)."]}}